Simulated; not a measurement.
{"formula": "C28H24Cd2N6O12", "space_group": "P-1", "property": "band gap", "method": {"name": "HSE06, without phonons or spin–orbit coupling, but for the values that name the coupling", "program": "dft", "known_error": "In our tests on 150 semiconductors to which it gave 1 to 4 eV, HSE06 missed the measured gap by 0.3 eV on average, and was up to about 1 eV too narrow in ionic ones."}, "notes": ["HSE06's band edges were sought on its k-mesh, at points where the ground state's bands lie at or near their edges, and where its own levels pointed to a narrower gap. So a place that symmetry doesn't fix is usually taken from those bands, and is only rough.", "Coordinates of k are in the reciprocal axes of the conventional cell."], "structure": {"cell": {"a": 7.646, "b": 9.205, "c": 11.159, "alpha": 102.71, "beta": 105.83, "gamma": 105.81}, "sites": [["N", "2i", 0.0431, 0.2803, 0.2762], ["N", "2i", 0.1097, 0.3842, 0.6834], ["N", "2i", 0.2228, 0.0212, 0.7953], ["H", "2i", 0.0805, 0.7813, 0.1607], ["H", "2i", 0.1627, 0.4598, 0.0129], ["H", "2i", 0.2431, 0.6269, 0.6139], ["H", "2i", 0.2614, 0.4782, 0.4155], ["H", "2i", 0.3245, 0.052, 0.2243], ["H", "2i", 0.3465, 0.6053, 0.2546], ["H", "2i", 0.3567, 0.2153, 0.7505], ["H", "2i", 0.3477, 0.843, 0.4011], ["H", "2i", 0.4057, 0.7418, 0.5827], ["H", "2i", 0.4477, 0.6181, 0.0159], ["H", "2i", 0.4789, 0.0165, 0.6345], ["H", "2i", 0.5094, 0.2687, 0.1617], ["Cd", "2i", 0.0549, 0.8464, 0.578], ["C", "2i", 0.0159, 0.7388, 0.9519], ["C", "2i", 0.0545, 0.8006, 0.8526], ["C", "2i", 0.1172, 0.8304, 0.0871], ["C", "2i", 0.1306, 0.4114, 0.088], ["C", "2i", 0.1952, 0.9583, 0.8901], ["C", "2i", 0.1825, 0.4203, 0.3112], ["C", "2i", 0.2308, 0.4905, 0.2198], ["C", "2i", 0.2511, 0.9787, 0.1222], ["C", "2i", 0.2937, 0.0457, 0.0253], ["C", "2i", 0.3449, 0.169, 0.8303], ["C", "2i", 0.3569, 0.1375, 0.5094], ["C", "2i", 0.428, 0.2003, 0.0591], ["C", "2i", 0.4527, 0.2624, 0.9611], ["C", "2i", 0.4931, 0.9337, 0.4413], ["O", "2i", 0.0167, 0.7498, 0.3425], ["O", "2i", 0.1456, 0.422, 0.5872], ["O", "2i", 0.1916, 0.0796, 0.5201], ["O", "2i", 0.1971, 0.4756, 0.7967], ["O", "2i", 0.2983, 0.7378, 0.6173], ["O", "2i", 0.396, 0.2423, 0.4571]], "relaxed_in": "r²SCAN+rVV10", "starting_structure": "a measured one from the Crystallography Open Database"}, "values": {"band_gap_eV": 3.72, "gap_type": "indirect, but nearly direct", "valence_top_at": "zone-boundary point k = (0.5, 0, −0.5)", "conduction_bottom_at": "near k = (0.39, 0.4, −0.35)", "least_direct_gap_eV": 3.74, "least_direct_gap_at": "near k = (−0.51, 0.27, 0.52)", "band_gap_with_spin_orbit_eV": 3.72}, "ground_state": {"method": "r²SCAN+rVV10", "program": "dft", "energy_above_hull_meV_per_atom": 274, "band_gap_eV": 3.03, "magnetic_order": "none"}, "notes_on_the_results": {"notes": ["Spin–orbit coupling doesn't change the gap in r²SCAN on this structure, and so is taken not to change HSE06's."]}, "run_times": {"this_property": ["HSE06 single point with band energies (72 atoms, 12 k-points, bands at 8 k-points): 47 s on 32 vCPUs (AMD EPYC).", "r²SCAN single point, 2 runs (72 atoms): 11 s (18 k-points) and 27 s (60 k-points) on 16 vCPUs (AMD EPYC).", "r²SCAN single point with band energies, 2 runs (72 atoms, 18 k-points): 24 s (bands at 52 k-points) and 28 s (bands at 84 k-points) on 16 vCPUs (AMD EPYC).", "r²SCAN+SOC single point with band energies (72 atoms, 18 k-points, with a search for the band edges over many further k-points): 39 s on 16 vCPUs (AMD EPYC).", "Together these used 59 vCPU-minutes.", "Of these, the runs added for a study of the band edges with spin–orbit coupling (methods run: r²SCAN, r²SCAN+SOC) used 34 vCPU-minutes.", "A calculation may also rest on runs that weren't added for it."]}}